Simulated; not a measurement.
{"formula": "Fe2Mo3O8", "space_group": "P6_3mc", "property": "relaxed structure and ground state", "method": {"name": "RPBE", "program": "dft", "in_general": "The crystal is relaxed with density functional theory in a plane-wave PAW code, using RPBE, a GGA functional, with spin. DFT starts from a learned potential's guess (PET-MAD or PET-OMat) where that lies near the starting structure, and from the starting structure too where the guess goes far. A few collinear magnetic orders are tried wherever a moment survives, and the relaxation keeps the starting symmetry unless such an order lowers it. All this is at 0 K, for perfectly ordered crystals, without zero-point energy, spin–orbit coupling, a Hubbard U or long-range dispersion forces.", "caveats": ["The ground state's runs didn't search the filling of the open d or f shell, so a state of lower energy, perhaps with a gap, may have been missed."]}, "values": {"volume_Å3_per_atom": 11.53, "density_g_per_cm3": 5.84, "formation_energy_eV_per_atom": -1.492, "band_gap_eV": 0.0, "magnetic_order": "antiferromagnetic", "net_spin_moment_μB_per_formula_unit": 0.0, "largest_atomic_spin_moment_μB": 3.36}, "structure": {"cell": {"a": 5.852, "c": 10.109}, "sites": [["Fe", "2b", "1/3", "2/3", 0], ["Fe", "2b", "1/3", "2/3", 0.428], ["Mo", "6c", 0.1446, 0.8554, 0.6971], ["O", "2a", 0, 0, 0.0575], ["O", "2b", "1/3", "2/3", 0.8017], ["O", "6c", 0.1683, 0.8317, 0.3135], ["O", "6c", 0.4894, 0.5106, 0.5792]], "relaxed_in": "RPBE", "starting_structure": "a measured one from the Crystallography Open Database", "before_relaxation": {"space_group": "P6_3mc", "cell": {"a": 5.781, "c": 10.06}, "sites": [["Fe", "2b", "1/3", "2/3", 0], ["Fe", "2b", "1/3", "2/3", 0.4384], ["Mo", "6c", 0.146, 0.854, 0.7004], ["O", "2a", 0, 0, 0.0581], ["O", "2b", "1/3", "2/3", 0.8018], ["O", "6c", 0.1665, 0.8335, 0.3152], ["O", "6c", 0.4872, 0.5128, 0.5859]]}}, "measured": ["Measured at an unlisted temperature: a = 5.781 Å and c = 10.060 Å (Kanazawa and Sasaki, Acta Crystallographica C, 1986; COD 9007714). The relaxed volume is 3.0% larger. In the measured cell, the relaxed fractional coordinates put every atom within 0.07 Å of its measured place."], "notes_on_the_results": {"notes": ["Relaxed Fe₂Mo₃O₈: space group P6_3mc, 26 atoms in the primitive cell, 11.53 Å³ per atom, 5.84 g/cm³", "Neighbours: Fe1 has 4 O (3 at 1.97 and 1 at 2.00 Å) [FeO₄ tetrahedron, angles 105 to 114°]. Fe2 has 6 O (3 at 2.03 and 3 at 2.20 Å) [FeO₆ octahedron, angles 77 to 96°]. Mo has 6 O at 1.99 to 2.18 Å and 2 Mo at 2.54 Å [MoO₆ octahedron, uneven bonds, angles 79 to 101°]. O1 has 3 Mo at 2.04 Å. O2 has 1 Fe at 2.00 Å and 3 Mo at 2.18 Å. O3 has 2 Mo at 1.99 Å and 1 Fe at 2.03 Å. O4 has 2 Fe at 1.97 and 2.20 Å and 2 Mo at 2.13 Å. The shortest Fe–Mo distance is 3.33 Å and Fe–Fe 3.46 Å.", "DFT ends in this structure both from the starting structure and from a learned potential's guess.", "Formation energy: −1.492 eV per atom, from ferromagnetic bcc Fe (space group Im-3m), bcc Mo (space group Im-3m) and O₂ molecules.", "Magnetism: undecided, since the lowest states are too close to rank with confidence. One has a net moment of 0.4 μB per formula unit, and the results here are for another, which is antiferromagnetic, with no net moment. Spins are opposed in all of the Fe1–Fe2 pairs at 3.46 Å and in none at 4.33 Å. The spins form alternating (100) layers, 1.7 to 3.4 Å apart. The moments within atomic spheres, whose radii are about 0.4 of each atom's shortest bond and so grow with it, are Fe1 ±3.30; Fe2 ±3.36; Mo ±0.09 and ±0.05; O2 ±0.06; O3 ±0.03; O4 ±0.05 μB.", "This is the lowest state found from 22 collinear starts. On one structure close to the final one, rougher runs with fewer k-points give the states these energies in meV per Fe, by the share of Fe1–Fe2 pairs that are opposed: all at 3.40 Å, all at 3.47 Å and all at 4.35 Å, −7.6; this order (all at 3.40 Å, all at 3.47 Å and none at 4.35 Å), −7.2; none at 3.40 Å, all at 3.47 Å and all at 4.35 Å, −0.8; parallel, 0. With each relaxed and with the full k-points, this state lies 4.4 meV per Fe below parallel spins. The order that is lowest in the list ends 1.9 meV per Fe above this one. The list leaves out further states, from +12.9 up.", "The starting symmetry leaves electrons in a partly filled degenerate level, so strains that split it were tried too, and led to this state. Parallel spins weren't found with the same distortion, so the small difference between the two may hold more than a coupling of the spins, and isn't counted as one.", "That distortion shifts atoms by up to 0.05 Å, which is averaged out in the structure above. Before that averaging, Fe2 has 6 O at 2.02 to 2.21 Å.", "Band gap (RPBE): none, or under 0.05 eV, as the valence and conduction bands touch or nearly do. The density of states at the Fermi level, averaged over about 0.1 eV, is 0.79 per eV per atom."]}, "run_times": {"this_calculation": ["RPBE single point (26 atoms, 48 k-points, spin-polarised): 4.3 min on 4 vCPUs (Intel Xeon).", "RPBE relaxation, 11 runs (26 atoms, spin-polarised): from 14 s (75 k-points, 6 steps) to 3.2 min (144 k-points, 11 steps) on 16 vCPUs, summing to 14 min.", "RPBE single point, 17 runs (26 atoms): from 13 s (75 k-points, light settings) to 55 s (75 k-points, spin-polarised, light settings) on 4 vCPUs, summing to 8.3 min.", "RPBE single point, 12 runs (spin-polarised): from 16 s (26 atoms, 75 k-points, light settings) to 4.2 min (104 atoms, 36 k-points, light settings) on 16 vCPUs (AMD EPYC), summing to 11 min.", "RPBE single point with band energies (26 atoms, 375 k-points, bands at 280 k-points, spin-polarised): 2.5 min on 16 vCPUs (AMD EPYC).", "Together these used 8.2 vCPU-hours."]}}